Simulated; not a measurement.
{"formula": "FeRh5", "space_group": "C2/m", "property": "magnetocrystalline anisotropy and orbital moments", "method": {"name": "r²SCAN with spin–orbit coupling, in the projected form, by second variation, summed by tetrahedra", "program": "dft", "known_error": "On 20 ferromagnetic metals in our tests, given their measured structures and orders, it had the measured easy direction for 16 and the anisotropy constant within a factor of two for 10, but another order can reverse its sign. r²SCAN has no unique form for spins that can tilt. On 60 random magnets with small cells, in the DFT code but with smearing, older PAW data and coarser k-meshes, the spin–orbit part in its multicollinear form, which we trust less, differed from the projected form's by a median of 21%, and had the other sign for 6. In the projected form, second variation came within 10% of self-consistent runs for 56 of the 58 of those that had both."}, "notes": ["The anisotropy is for 0 K, and includes the dipolar energy. We haven't tested the orbital moments against measurements.", "An element's sites are numbered as they come in the structure.", "The remaining notes are on the crystal's structure and ground state.", "r²SCAN puts the magnetic metals Cr, Fe and Co too low in energy beside many of their compounds, so one that has been made can seem unstable, most of all where that element is among its competing phases.", "r²SCAN can give a metal moments that are too large, or that the real one lacks, and can choose the wrong order."], "values": {"anisotropy_constant_MJ_per_m3": 0.99, "anisotropy_energy_meV_per_magnetic_atom": 0.5, "easy_axis": "[0.15 0 1]", "hard_axis": "b", "direction_is_clear_of_the_k_point_error": true, "orbital_moments_μB": {"spins along [0.15 0 1]": {"Fe": 0.069, "Rh3": 0.01}, "spins along [1 0 −0.45]": {"Fe": 0.057, "Rh3": 0.011}}}, "structure": {"cell": {"a": 13.824, "b": 2.695, "c": 4.609, "beta": 108.7}, "sites": [["Fe", "2a", 0, 0, 0], ["Rh", "2d", 0, 0.5, 0.5], ["Rh", "4i", 0.1656, 0, 0.5028], ["Rh", "4i", 0.337, 0, 0.9976]], "relaxed_in": "r²SCAN", "starting_structure": "a calculated one from the Alexandria database"}, "ground_state": {"method": "r²SCAN", "program": "dft", "energy_above_hull_meV_per_atom": 22, "magnetic_order": "antiferromagnetic"}, "notes_on_the_results": {"notes": ["In the calculated order, spins are parallel out to 2.69 Å, and opposed in all of the Fe–Fe pairs at 4.61 Å and in all at 5.34 Å. The real crystal's pattern can be another.", "Spin–orbit coupling is added to the collinear state by second variation. In r²SCAN the spin moments within atomic spheres are Fe ±3.34, Rh3 ±0.23 μB.", "The easiest direction is [0.15 0 1]. Spins along [1 0 −0.45] cost 0.50 meV per magnetic atom more, and along b, the hardest, 0.76. The barrier between the first two is K = 0.99 MJ/m³, to within about 0.04 from the k-points and how they are summed.", "In meV per magnetic atom, the energy along [1 0 −0.45] less that along [0.15 0 1] is made of +0.52 from spin–orbit coupling in second variation with smearing, +0.04 from removing the smearing and −0.06 from the dipolar fields between the atoms (without a sample's shape). Half the change in each element's spin–orbit energy is Fe +0.27, Rh +0.22. That splits what two elements cause together equally between them, and would add up to the first part if second order were exact.", "Orbital moments are means over a site's atoms, projected on orthogonalised (Löwdin) atomic orbitals, in second variation, and positive where parallel to the atom's spin.", "The dipolar part is summed over the spin density of the run without spin–orbit coupling. It leaves out each atom's field on itself, taking an atom to be all the points that lie nearest to it.", "In its projected form, r²SCAN sees the spin density only along the direction that is being tested, so a tilt of the spins away from that direction has no exchange field.", "The finest k-mesh has 2,400 points. The directions' energies are summed on it by tetrahedra, which have no smearing but converge more slowly with the k-mesh. The density, the spin and orbital moments and the elements' shares have a Gaussian smearing of 0.1 eV. The PAW data and the cutoff, of 561 eV, are the defaults of the DFT code."]}, "run_times": {"this_property": ["r²SCAN single point (12 atoms, 300 k-points, spin-polarised): 73 s on 8 vCPUs (Intel Xeon).", "NumPy and SciPy, dipolar sum over the spin density: 8 s on 8 vCPUs (Intel Xeon).", "r²SCAN single point with force-theorem magnetic anisotropy, continued from the converged state (12 atoms, 300 k-points, 2,400-point k-mesh for the non-self-consistent bands, spin-polarised): 17 min on 8 vCPUs (Intel Xeon).", "Together these used 2.5 vCPU-hours."]}}